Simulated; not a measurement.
{"formula": "CdGa2SnAs4", "space_group": "I-42m", "property": "barrier to an atom's migration", "of": {"atom": "As", "mechanism": "interstitial", "path": "the easiest that leads in all three directions"}, "method": {"name": "r²SCAN+rVV10 in a supercell, on paths from nudged elastic bands in the learned potential PET-MAD", "program": "The DFT code, with UPET 0.3.1 and ASE 3.30 for the paths", "known_error": "For insulators' own interstitials we have compared only four barriers with measurements, and plain r²SCAN was 0.2 to 0.4 eV too low for F in three fluorites, and 0.06 for Ag in AgBr."}, "notes": ["The barrier is the least energy, above the lowest form of one isolated interstitial, at which the hops that were found join into one network in three directions. The energy to make the interstitial, its binding to other defects, and zero-point motion are left out.", "The supercell has 64 atoms and repeats every 11.7 Å, with the crystal's lattice held. The supercell is neutral, but its interstitial may pass charge to the crystal's bands, and a real one may be charged.", "The potential's own figures and the hops' lengths come from structures that the learned potential PET-MAD relaxed and DFT didn't. The potential was trained on r²SCAN.", "The limiting hop is that of DFT's path, and needn't be the one that sets the potential's own barrier.", "For such a defect a potential can be much farther from DFT than for a simple ion in a salt.", "The search follows a limited number of forms and hops, and can miss a lower path.", "Fixed settings of the search for hops, unless a run says otherwise: BFGS relaxes the defect's forms to 0.015 eV/Å or for 150 steps, whichever comes first. Each hop is first relaxed halfway along, in up to 5 of the roomiest ways past the atoms in between. Only hops that may bear on a barrier, and a few more, get a band, by one of those ways. Another way gets one only if its middle lies below that band's top, so a lower way can be missed. A band starts with 5 to 9 images between its ends, and has springs of 1 eV/Å² and the improved tangent. FIRE moves it to 0.3 eV/Å or for 25 steps, and then, with its top image climbing and looser limits for the others, to 0.04 eV/Å or for 80 steps. A band that passes a resting place is split there. A top image that hasn't settled is then moved on its own, by BFGS. A hop is given up if its ends relax to other places, if over 0.12 eV/Å is left on its top image, or if an atom jumps over 2.2 Å between images. In a larger cell BFGS relaxes each form and saddle to 0.01 eV/Å or for 110 steps, with a saddle kept from moving along its unstable mode, or along its band if none is found. It counts as lost there if its fastest atom's distance to one of its 4 nearest neighbours changes by over 0.3 Å. Any band still running 120 minutes into the search is stopped, and so is any relaxation at 180 minutes.", "Fixed settings of the denser bands in PET-MAD: up to 12 hops that still have no saddle, and may decide the easiest path or the barrier that was asked for, get such bands from two starts, and keep the lower. Those have 7 to 35 images between their ends, whatever number the run has set, and springs of 5 eV/Å². FIRE moves them whole for up to 250 steps, and only then do their top images climb, by BFGS. They are given up 220 minutes into the search, and in this potential the search's other two limits on time are 180 minutes longer than usual.", "Fixed settings of DFT's correction of a hop: it takes up to 10 quasi-Newton steps, which start from the potential's force constants and move no atom over 0.2 Å. They end once the next is predicted to change the energy by under 0.02 eV, or 0.06 after the last that is allowed, and that change is added. A saddle whose first forces reach 0.15 eV/Å (rms) is also tested by a step off it, if any step is left.", "The values leave out spin–orbit coupling.", "The remaining notes are on the crystal's structure and ground state.", "The ground state's two gaps alone don't show whether spin–orbit coupling has inverted the bands.", "With spin–orbit coupling a gap in r²SCAN+rVV10 is usually too narrow, unless the bands are inverted, so it needn't be nearer the real one than the gap without."], "caution": "Some of these results are doubtful; see the notes after them.", "values": {"barrier_in_all_three_directions_eV": 0.83, "hops_calculated_in_DFT": [{"between": "form B and form B", "atoms_move_by_Å": [2.33, 1.36, 1.31], "saddle_above_the_lowest_form_eV": 0.83}, {"between": "form B and form D", "atoms_move_by_Å": [2.19, 1.31, 1.22], "saddle_above_the_lowest_form_eV": 0.86}, {"between": "form D and form D", "atoms_move_by_Å": [2.14, 1.22, 1.22], "saddle_above_the_lowest_form_eV": 0.86}], "energy_above_the_lowest_form_eV": {"form A": 0.0, "form B": 0.04, "form C": 0.06}, "neighbours_of_the_atom_that_moves_farthest": {"at_the_limiting_saddle": "2 As at 2.43 to 2.61 Å, 1 Cd at 2.58 Å and 1 Sn at 2.70 Å", "nearest_other_atom_there": "Ga at 2.92 Å"}, "by_the_learned_potential_alone": {"barrier_in_all_three_directions_without_size_correction_eV": 0.99, "energies_along_the_limiting_hop_without_size_correction_eV": [0.02, 0.36, 0.83, 1.0, 0.45, 0.49, 0.68, 0.24, 0.03], "limiting_hop_bows_by_Å": 0.5}}, "structure": {"cell": {"a": 5.852, "c": 11.732}, "sites": [["Cd", "2a", 0, 0, 0], ["Ga", "4d", 0, 0.5, 0.25], ["Sn", "2b", 0, 0, 0.5], ["As", "8i", 0.2502, 0.2502, 0.1346]], "relaxed_in": "r²SCAN+rVV10", "starting_structure": "a calculated one from the Alexandria database"}, "ground_state": {"method": "r²SCAN+rVV10", "program": "dft", "energy_above_hull_meV_per_atom": 24, "magnetic_order": "none"}, "notes_on_the_results": {"notes": ["As the potential relaxes it in this supercell, without DFT, the interstitial can rest in several forms. Form A is at (0.08, 0.70, 0.18), with 1 Ga at 2.32 Å and 2 As at 2.41 to 2.48 Å (1 atom of Ga has moved 1.0 Å). Form B, which is 0.01 eV higher, is a pair of As atoms 2.40 Å apart, in place of one on a site of As. Form C, which is 0.05 eV higher, is at (0.19, 0.62, 0.20), with 1 Ga at 2.31 Å and 2 As at 2.42 to 2.46 Å (1 atom of Ga has moved 1.0 Å). Form D, which is 0.24 eV higher, is a pair of As atoms 2.38 Å apart, in place of one on a site of As.", "The path also needs 4 other kinds of hop, with lower saddles, which this calculation left to the potential. The search sought no hop to a further resting place, which the potential alone puts 0.73 eV above the lowest form in the cell of 64 atoms. That is below the potential's own top for the 0.83 eV hop, so a path by way of it might be lower.", "The barrier isn't corrected for the strain between the defect and its periodic copies, which is often worth 0.1 eV. The potential's correction, from a cell of 320 atoms (21.9 Å), wasn't applied, since not every form and saddle could be followed into that cell.", "In the potential, and before any correction for the cell's size, the limiting hop has a resting place on the way, 0.56 eV below the saddle.", "The supercell's net moment is 0.0 μB with the interstitial at rest, and 0.5 at the saddle. Each was started from one pattern of spins, and other states of the spins or orbitals, which weren't searched, could shift the barrier.", "On the potential's interstitial and saddle, r²SCAN+rVV10 found forces of 0.09 eV/Å (rms). Relaxing them in r²SCAN+rVV10 moved atoms by up to 0.20 Å. That took 1 step for the interstitial and 1 step for the saddle.", "Of 40 candidate hops, the potential has a finished band for 28. The search dropped 8 of the 40 beforehand, for lying over about 5 eV halfway or for sliding to another resting place. With no correction for the cell's size, it has the limiting hop's top at 1.00 eV. The lowest hops that this calculation left to the potential are one from form A to form D, in which 2 atoms move together, by 1.42 and 1.40 Å, with its top at 0.41 eV; one from form A to form B, in which 2 atoms move together, by 1.62 and 1.36 Å, at 0.42 eV; one from form B to form C, in which 2 atoms move together, by 1.98 and 1.31 Å, at 0.43 eV. Those with no finished band include one from form C to form C, of 1.55 Å along ⟨110⟩, whose roughly relaxed middle lies at 0.54 eV.", "The easiest path, which crosses the crystal along ⟨110⟩, or along a like direction in a separate row, takes 0.50 eV with a size correction, by a calculation that rests partly on structures which only the potential relaxed.", "In the supercell the potential has 0.47 eV for the saddle that limits its own easiest path, and on the same structures, with no atom moved, a second potential, PET-OMat, has 0.29 eV.", "The remaining notes are on the crystal's structure and ground state.", "In r²SCAN+rVV10, a gap as narrow as this crystal's is often half the real one, or less."]}, "run_times": {"this_property": ["The learned potential PET-MAD, relaxations and nudged elastic bands for an interstitial's hops, then single points of the smaller cell in PET-OMat (65 atoms, at least 28 paths, minima and saddles relaxed again with 321 atoms): 4.1 h on 16 vCPUs (AMD EPYC).", "The learned potential PET-MAD, finite-difference Hessian to precondition DFT's steps, 6 runs (65 atoms): 39 to 69 s each on 4 vCPUs, summing to 4.6 min.", "r²SCAN+rVV10 single point, 12 runs (65 atoms, 4 k-points, spin-polarised): 23 to 92 s each on 16 vCPUs, summing to 7.3 min.", "Together these used 68 vCPU-hours."]}}